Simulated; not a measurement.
{"material": "amorphous SiO₂/largely crystalline HfO₂ with an oxide layer of 50% Bi and 50% Ca", "family": "dipole layers between amorphous silica and largely crystalline hafnia", "design": {"dopant": "Ca", "codopant": "Bi", "share": 50}, "added_cations_1e14_per_cm2": {"Bi": 3.63, "Ca": 3.63}, "method": "Learned potentials made this structure. NEP89 quenched the two films, and PET-MAD relaxed them, and then, with every mass set to 25 u, melted the middle of the stack at 5000 K, held it at 3200 K for 4.5 ps, cooled it to 1400 K in 9 ps and then to 100 K, and relaxed it. r²SCAN at 500 eV (PAW, Γ point, dipole correction) then relaxed it for up to 12 steps, towards 0.12 eV/Å. Atoms tagged 0 stayed where the potentials put them, and those tagged 2 moved as one body. The undoped stacks' and crystalline oxides' values were calculated beforehand in the DFT code, with the same PAW files. A threshold shift is the vacuum step of a blank, which is the same stack with a layer of HfO₂, less this stack's.", "check_against_measurements": "This method missed its check: for six elements, differences between mean shifts were 0.32 V off, where 0.25 was allowed and predicting no change gives 0.44. That supports a large change's direction, and not its size. The other quantities are unchecked. No measured shift was compared for Bi. No measured shift was compared for Ca.", "limits": "There is no silicon channel, gate metal or fixed charge, and the layer was put at the interface by hand. The potentials have no explicit long-range electrostatics. PET-MAD's energies favour large dipoles more than r²SCAN's do, so it probably exaggerates differences between layers. The slab's free faces can set its gap. The melt's height is fixed by an assumed volume for each oxide, which the added thickness mostly repeats.", "note": "This is one small glass. Its step scatters from glass to glass by 0.6 to 1.2 V, depending on the layer, so only the mean of many is a prediction. A state's shares are as the DFT code divides it among the atoms, and another division would give other shares.", "zero_of_the_shifts": "The blank only adds HfO₂ to HfO₂, which should shift nothing, yet its vacuum step lies 0.26 ± 0.05 V from that of the stack with no layer, for an unknown cause. So the zero of these shifts is unsure by about that much, and those from the blank were mostly more negative than the measured ones.", "threshold_shift_of_all_cells_V": {"mean": -0.897, "standard_error": 0.081, "cells": 127, "mean_from_the_stack_with_no_layer": -0.626}, "r2SCAN": {"vacuum_step_hafnia_less_silica_eV": -0.681, "slab_gap_eV": 3.722, "highest_filled_state_shares": {"O": 0.94, "Si": 0.02, "Hf": 0.01, "Ca": 0.01, "Bi": 0.02}, "lowest_empty_state_shares": {"O": 0.41, "Si": 0.04, "Hf": 0.0, "Ca": 0.01, "Bi": 0.53}, "threshold_shift_V": -0.964, "largest_force_left_eV_per_angstrom": 0.084, "dopants": {"Bi": {"effective_coordination_number": 3.87, "oxygen_bond_angstrom": 2.195, "share_of_its_oxygens_on_Si": 0.41, "share_of_its_oxygens_on_Hf": 0.59}, "Ca": {"effective_coordination_number": 4.36, "oxygen_bond_angstrom": 2.336, "share_of_its_oxygens_on_Si": 0.56, "share_of_its_oxygens_on_Hf": 0.44}}, "Si_O_Si_bridges": 43, "oxygens_on_one_Si": 10, "O_O_bonds": 0}, "structure_from_the_learned_potentials": {"cell_angstrom": [10.5, 10.5, 29.0], "elements": "O O O O O O Si Si Si O O O Si O Si Si Si Si O O O O O Si O O O Si O O Si O O O Si O O O Si O O Si O O O O O Si Si O Si O O O O O Si O O Si O Si O Si Si Si O O Si O O O O Hf Hf O Hf Hf O O Hf O O O Hf O O O O O O O Hf O Hf O O O O O Hf Hf O O O Hf Hf Hf O Hf O Hf O O O Hf O Hf O O O O O Hf O O O O O Hf O O Hf O Hf O O O Hf O O Hf Hf O Ca Bi Ca O O O Bi O O O Bi O Bi O O O Ca Ca", "tags": "110011000000110100011000011101011011011011000001000010111000010101010111122221121222212121222121212221222112111121121212212111122212111111112212111111111111111111", "positions_angstrom": [[2.834, 4.465, 9.959], [2.347, 5.204, 15.946], [2.245, 6.961, 5.954], [9.739, 0.756, 5.167], [2.271, 10.299, 11.632], [7.335, 10.292, 10.156], [4.377, 3.445, 6.735], [8.325, 4.834, 6.515], [2.793, 5.748, 6.882], [3.972, 4.904, 6.103], [1.731, 2.239, 8.805], [9.006, 8.667, 5.495], [3.896, 0.008, 11.929], [4.488, 9.517, 13.053], [6.05, 4.673, 8.743], [8.132, 9.933, 11.69], [5.438, 9.182, 6.571], [8.047, 7.608, 6.292], [8.058, 1.578, 6.938], [1.822, 2.659, 11.576], [3.045, 6.814, 10.903], [2.16, 9.079, 7.704], [0.265, 2.458, 6.744], [9.608, 6.411, 8.526], [4.755, 3.789, 8.295], [7.052, 4.173, 9.88], [0.776, 5.602, 11.887], [0.845, 9.521, 11.417], [3.973, 8.956, 5.896], [8.89, 4.412, 12.044], [6.451, 1.424, 6.816], [7.651, 0.597, 12.712], [2.996, 3.616, 13.857], [10.213, 9.863, 7.374], [10.035, 4.951, 11.058], [0.202, 3.899, 10.034], [1.187, 9.284, 5.297], [5.252, 5.885, 9.626], [2.535, 2.281, 12.987], [9.506, 5.06, 7.628], [9.344, 6.125, 10.106], [3.184, 5.085, 14.573], [5.422, 9.258, 8.214], [1.712, 4.614, 7.354], [3.032, 2.526, 6.621], [6.487, 8.022, 6.165], [5.645, 2.652, 6.103], [3.589, 5.89, 9.678], [9.346, 2.083, 6.078], [3.34, 6.514, 8.194], [2.411, 8.58, 6.168], [6.914, 4.845, 7.362], [8.881, 10.47, 16.219], [8.411, 7.38, 7.901], [0.646, 9.388, 9.833], [9.896, 10.114, 11.878], [1.712, 3.28, 10.103], [0.404, 7.352, 8.298], [8.251, 6.157, 5.578], [1.647, 2.975, 7.376], [6.047, 0.08, 6.012], [1.956, 6.707, 12.127], [5.942, 1.275, 8.348], [6.267, 4.787, 14.136], [10.173, 9.781, 5.753], [5.898, 10.426, 9.345], [8.738, 3.546, 5.594], [4.721, 10.498, 10.497], [0.667, 8.96, 8.318], [3.951, 1.551, 12.539], [1.15, 8.113, 12.231], [1.719, 1.41, 14.041], [9.436, 6.215, 16.608], [2.016, 4.479, 22.301], [9.014, 4.472, 22.307], [0.265, 0.337, 22.009], [0.27, 7.062, 23.402], [7.28, 8.132, 19.679], [2.067, 1.608, 19.96], [7.268, 5.588, 22.022], [8.932, 0.284, 18.312], [7.268, 0.338, 22.016], [5.519, 5.918, 23.833], [0.249, 3.059, 21.818], [3.766, 1.809, 23.402], [0.311, 1.068, 18.282], [2.015, 0.669, 23.819], [3.658, 3.903, 17.992], [5.513, 3.107, 23.786], [1.941, 9.129, 19.92], [2.025, 8.362, 23.765], [3.784, 8.311, 21.814], [0.261, 1.81, 23.401], [5.157, 0.422, 16.007], [3.774, 7.064, 23.401], [7.509, 6.965, 17.952], [9.02, 8.359, 23.779], [0.605, 6.451, 18.806], [2.021, 5.922, 23.825], [2.008, 3.109, 23.768], [5.52, 9.724, 22.297], [0.039, 8.115, 19.693], [9.016, 0.664, 23.827], [3.769, 0.338, 22.007], [5.524, 8.36, 23.777], [7.288, 2.853, 19.659], [5.541, 0.302, 18.364], [5.519, 4.473, 22.31], [7.194, 9.459, 18.102], [3.741, 2.804, 19.693], [2.038, 4.195, 20.075], [2.004, 5.121, 18.051], [5.511, 0.664, 23.825], [5.525, 1.691, 19.864], [9.568, 8.144, 14.851], [7.264, 1.81, 23.409], [0.224, 3.977, 18.088], [9.015, 9.723, 22.3], [3.974, 9.34, 18.15], [9.023, 5.917, 23.831], [3.774, 3.06, 21.82], [3.741, 1.376, 18.099], [3.772, 5.586, 22.017], [2.16, 0.129, 18.381], [7.819, 8.39, 11.9], [8.971, 1.712, 19.853], [9.895, 8.86, 17.935], [9.007, 3.107, 23.785], [7.262, 3.057, 21.824], [2.018, 9.728, 22.293], [8.916, 6.908, 20.028], [0.266, 5.585, 22.016], [3.915, 8.106, 19.694], [8.958, 9.537, 20.16], [0.286, 2.712, 19.693], [9.096, 4.193, 20.195], [7.225, 1.497, 18.0], [5.57, 9.509, 20.142], [8.346, 8.326, 16.489], [5.475, 4.213, 20.085], [0.264, 8.31, 21.816], [7.272, 7.064, 23.408], [9.127, 5.491, 18.511], [7.274, 8.308, 21.819], [0.331, 10.22, 14.989], [9.511, 6.071, 14.578], [7.184, 0.873, 14.948], [7.456, 4.276, 18.23], [7.381, 5.829, 14.686], [3.301, 6.575, 18.614], [5.532, 5.45, 18.237], [2.705, 6.259, 13.502], [4.812, 5.182, 14.851], [6.101, 4.954, 12.498], [4.709, 9.012, 15.2], [6.748, 8.762, 15.347], [7.119, 3.08, 11.88], [6.722, 3.206, 14.214], [2.011, 10.465, 16.438], [5.614, 6.967, 19.819], [3.261, 1.764, 15.86], [7.079, 6.521, 11.165]]}, "structure_after_r2SCAN": {"cell_angstrom": [10.5, 10.5, 29.0], "elements": "O O O O O O Si Si Si O O O Si O Si Si Si Si O O O O O Si O O O Si O O Si O O O Si O O O Si O O Si O O O O O Si Si O Si O O O O O Si O O Si O Si O Si Si Si O O Si O O O O Hf Hf O Hf Hf O O Hf O O O Hf O O O O O O O Hf O Hf O O O O O Hf Hf O O O Hf Hf Hf O Hf O Hf O O O Hf O Hf O O O O O Hf O O O O O Hf O O Hf O Hf O O O Hf O O Hf Hf O Ca Bi Ca O O O Bi O O O Bi O Bi O O O Ca Ca", "tags": "110011000000110100011000011101011011011011000001000010111000010101010111122221121222212121222121212221222112111121121212212111122212111111112212111111111111111111", "positions_angstrom": [[2.856, 4.48, 9.961], [2.16, 5.287, 15.653], [2.245, 6.961, 5.954], [9.739, 0.756, 5.167], [2.18, 10.386, 11.501], [7.31, 10.329, 10.122], [4.377, 3.445, 6.735], [8.325, 4.834, 6.515], [2.793, 5.748, 6.882], [3.972, 4.904, 6.103], [1.731, 2.239, 8.805], [9.006, 8.667, 5.495], [3.793, 0.067, 11.819], [4.321, 9.542, 12.922], [6.05, 4.673, 8.743], [8.09, 9.964, 11.64], [5.438, 9.182, 6.571], [8.047, 7.608, 6.292], [8.058, 1.578, 6.938], [1.677, 2.702, 11.492], [3.003, 6.896, 10.798], [2.16, 9.079, 7.704], [0.265, 2.458, 6.744], [9.608, 6.411, 8.526], [4.755, 3.789, 8.295], [7.082, 4.16, 9.835], [0.763, 5.655, 11.797], [0.775, 9.584, 11.37], [3.973, 8.956, 5.896], [8.901, 4.371, 11.97], [6.451, 1.424, 6.816], [7.573, 0.623, 12.641], [2.947, 3.694, 13.663], [10.213, 9.863, 7.374], [10.022, 4.966, 10.993], [0.207, 4.002, 9.9], [1.187, 9.284, 5.297], [5.263, 5.888, 9.616], [2.44, 2.348, 12.863], [9.506, 5.06, 7.628], [9.298, 6.157, 10.097], [3.12, 5.15, 14.382], [5.422, 9.258, 8.214], [1.712, 4.614, 7.354], [3.032, 2.526, 6.621], [6.487, 8.022, 6.165], [5.645, 2.652, 6.103], [3.604, 5.903, 9.668], [9.346, 2.083, 6.078], [3.34, 6.514, 8.194], [2.411, 8.58, 6.168], [6.914, 4.845, 7.362], [8.651, 10.457, 15.871], [8.411, 7.38, 7.901], [0.528, 9.419, 9.805], [9.845, 10.182, 11.872], [1.689, 3.337, 10.04], [0.404, 7.352, 8.298], [8.251, 6.157, 5.578], [1.647, 2.975, 7.376], [6.047, 0.08, 6.012], [1.922, 6.786, 12.017], [5.942, 1.275, 8.348], [6.168, 4.824, 13.927], [10.173, 9.781, 5.753], [5.875, 10.436, 9.328], [8.738, 3.546, 5.594], [4.673, 10.542, 10.433], [0.667, 8.96, 8.318], [3.849, 1.605, 12.425], [1.107, 8.177, 12.161], [1.57, 1.528, 13.895], [9.25, 6.233, 16.251], [1.744, 4.485, 21.881], [8.741, 4.479, 21.887], [-0.008, 0.344, 21.589], [-0.002, 7.068, 22.982], [7.021, 8.11, 19.279], [1.773, 1.587, 19.591], [6.995, 5.594, 21.602], [8.684, 0.27, 17.944], [6.995, 0.345, 21.596], [5.247, 5.925, 23.413], [-0.023, 3.065, 21.398], [3.494, 1.816, 22.982], [0.056, 1.07, 17.874], [1.742, 0.676, 23.399], [3.355, 3.795, 17.552], [5.241, 3.113, 23.367], [1.688, 9.093, 19.52], [1.752, 8.368, 23.345], [3.511, 8.318, 21.394], [-0.011, 1.817, 22.981], [4.914, 0.457, 15.763], [3.502, 7.071, 22.982], [7.262, 6.949, 17.544], [8.748, 8.366, 23.359], [0.344, 6.426, 18.434], [1.748, 5.929, 23.405], [1.736, 3.115, 23.348], [5.248, 9.73, 21.878], [-0.223, 8.088, 19.298], [8.744, 0.67, 23.407], [3.497, 0.345, 21.587], [5.252, 8.367, 23.357], [7.027, 2.853, 19.24], [5.299, 0.276, 17.994], [5.247, 4.48, 21.89], [6.958, 9.448, 17.721], [3.471, 2.764, 19.308], [1.775, 4.179, 19.664], [1.728, 5.101, 17.709], [5.239, 0.67, 23.405], [5.291, 1.692, 19.475], [9.405, 8.189, 14.516], [6.992, 1.817, 22.989], [-0.048, 3.952, 17.679], [8.743, 9.73, 21.88], [3.755, 9.263, 17.72], [8.75, 5.923, 23.411], [3.502, 3.066, 21.401], [3.472, 1.285, 17.821], [3.499, 5.592, 21.597], [1.87, 0.082, 18.015], [7.83, 8.412, 11.795], [8.701, 1.704, 19.459], [9.675, 8.856, 17.555], [8.735, 3.114, 23.365], [6.99, 3.063, 21.404], [1.746, 9.734, 21.874], [8.653, 6.893, 19.631], [-0.006, 5.591, 21.596], [3.662, 8.079, 19.295], [8.698, 9.526, 19.755], [0.014, 2.696, 19.29], [8.822, 4.182, 19.775], [6.975, 1.491, 17.579], [5.302, 9.493, 19.738], [8.1, 8.323, 16.1], [5.193, 4.208, 19.652], [-0.008, 8.316, 21.396], [7.0, 7.07, 22.989], [8.864, 5.479, 18.114], [7.001, 8.315, 21.399], [0.098, 10.289, 14.668], [9.463, 6.133, 14.248], [6.947, 0.965, 14.82], [7.186, 4.274, 17.802], [7.299, 5.947, 14.242], [3.043, 6.517, 18.275], [5.254, 5.432, 17.824], [2.733, 6.367, 13.347], [4.744, 5.226, 14.705], [5.916, 4.856, 12.297], [4.414, 9.03, 15.033], [6.465, 8.768, 15.052], [7.097, 3.048, 11.784], [6.675, 3.273, 14.1], [1.818, 10.436, 16.083], [5.364, 6.946, 19.404], [3.055, 1.866, 15.684], [7.048, 6.521, 11.21]]}, "run_times": ["melt and quench of 2 cells with the learned potential PET-MAD, 64 runs (162 atoms): 3,067 to 6,773 s each on 4 vCPUs (AMD EPYC, Intel Xeon).", "r²SCAN relaxation, 128 runs (162 atoms): 112 to 903 s each on 16 vCPUs (AMD EPYC, Intel Xeon).", "HSE06 single point, 4 runs (162 atoms): 463 to 796 s each on 16 vCPUs (AMD EPYC)."]}